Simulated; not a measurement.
{"formula": "Rb3Cd2SnF9", "space_group": "P-3m1", "property": "relaxed structure and formation energy", "method": {"name": "r²SCAN", "program": "dft", "known_error": "On oxides and halides in our tests, it missed measured formation enthalpies by 0.07 eV per atom and volumes by 1% on average. Its competing phases and elements may have used any of our builds. Put on one zero, their energies agreed within 0.13 meV per atom in nine of ten, but about one magnetic run in fifty ended in another state."}, "notes": ["A learned potential took the relaxation's first steps, and DFT finished it. No distortion of lower symmetry was looked for, except any that an order of spins or orbitals brings, so the crystal may be unstable against one.", "The values with spin–orbit coupling rest on a further run, with no atom moved. All the others leave it out.", "The hull is built from a list of measured and predicted phases of these elements, in the same method. Most of those were relaxed by a learned potential and then loosely by DFT, which in a few left the potential's cell as it was.", "A label such as Rb1 counts that element's sites, in the structure's order.", "The formation energy is relative to bcc Rb, hcp Cd, grey Sn and F₂ molecules.", "Our list of phases has no other structure of this formula, so none was compared.", "The gap of a halide in r²SCAN is typically 25 to 35% too narrow, by our tests."], "structure": {"cell": {"a": 6.351, "c": 7.838}, "sites": [["Rb", "1a", 0, 0, 0], ["Rb", "2d", "1/3", "2/3", 0.3233], ["Cd", "2d", "1/3", "2/3", 0.8406], ["Sn", "1b", 0, 0, 0.5], ["F", "3e", 0.5, 0, 0], ["F", "6i", 0.1699, 0.8301, 0.6766]], "relaxed_in": "r²SCAN", "before_relaxation": {"source": "a calculated one from the Alexandria database", "space_group": "P-3m1", "cell": {"a": 6.465, "c": 7.962}, "sites": [["Rb", "1a", 0, 0, 0], ["Rb", "2d", "1/3", "2/3", 0.3227], ["Cd", "2d", "1/3", "2/3", 0.839], ["Sn", "1b", 0, 0, 0.5], ["F", "3e", 0.5, 0, 0], ["F", "6i", 0.1693, 0.8307, 0.6749]]}}, "values": {"formation_energy_eV_per_atom": -2.653, "energy_above_hull_meV_per_atom": 55, "cohesive_energy_eV_per_atom": 3.69, "band_gap_eV": 2.52, "gap_is_direct": false, "least_direct_gap_eV": 3.44, "density_g_per_cm3": 4.67, "volume_Å3_per_atom": 18.26, "magnetic_order": "none", "formation_energy_with_spin_orbit_eV_per_atom": -2.649, "band_gap_with_spin_orbit_eV": 2.51, "least_direct_gap_with_spin_orbit_eV": 3.43, "dimensions_of_bonding": 3, "is_polar": false, "nearest_neighbours_Å": {"Cd–F": 2.21, "Sn–F": 2.33, "Rb–F": 3.13}, "neighbours": {"Rb1": "12 F (6 at 3.15 and 6 at 3.18 Å) [RbF₁₂ cuboctahedron]", "Rb2": "12 F (3 at 3.13, 6 at 3.18 and 3 at 3.30 Å) [RbF₁₂ cuboctahedron]", "Cd": "6 F (3 at 2.21 and 3 at 2.22 Å) [CdF₆ octahedron]", "Sn": "6 F at 2.33 Å [SnF₆ octahedron]", "F1": "2 Cd at 2.22 Å (180° apart) and 4 Rb (2 at 3.13 and 2 at 3.18 Å)", "F2": "1 Cd at 2.21 Å, 1 Sn at 2.33 Å (Cd–F–Sn 179°) and 4 Rb (1 at 3.15, 2 at 3.18 and 1 at 3.30 Å)"}, "shortest_distances_of_other_pairs_Å": {"Rb–Cd": 3.78, "Rb–Sn": 3.92}, "lowest_mixture_of_other_formulas": [{"formula": "RbCdF3", "space_group": "Pm-3m", "share_of_atoms": 0.667, "formation_energy_eV_per_atom": -2.712, "structure_is_from": "the Materials Project"}, {"formula": "RbSnF3", "space_group": "P2_1/c", "share_of_atoms": 0.333, "formation_energy_eV_per_atom": -2.703, "structure_is_from": "the Materials Project"}], "energy_above_that_mixture_meV_per_atom": 55}, "notes_on_the_results": {"notes": ["Through its 6 F, Cd shares corners with 3 Cd (Cd–F–Cd 180°) and 3 Sn. Through its 6 F, Sn shares corners with 6 Cd. That count leaves out Rb.", "No moments survive from a start with parallel spins.", "The band gap is indirect, from H to A. The least direct gap lies at A."]}, "run_times": {"relaxation_and_ground_state": ["The learned potential PET-MAD, first guess at the structure, which DFT may not use (15 atoms): 11 s on 4 vCPUs (AMD EPYC).", "r²SCAN single point, 3 runs (15 atoms): from 5 s (18 k-points) to 21 s (144 k-points) on 4 vCPUs (Intel Xeon), summing to 41 s.", "r²SCAN relaxation (15 atoms, 36 k-points, 4 steps): 10 s on 4 vCPUs (Intel Xeon).", "r²SCAN single point with band energies, 2 runs (15 atoms, 36 k-points): 10 s (bands at 31 k-points) and 27 s (bands at 52 k-points) on 4 vCPUs.", "r²SCAN+SOC single point with band energies (15 atoms, 18 k-points, bands at 9 k-points): 8 s on 16 vCPUs (Intel Xeon).", "Together these used 8.7 vCPU-minutes."]}}